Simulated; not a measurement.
{"formula": "Ca2Cu5Zn5", "space_group": "Pmmm", "property": "electric field gradients and quadrupole couplings", "method": {"name": "r²SCAN", "program": "dft", "known_error": "In our tests on 74 crystals, 83 quadrupole couplings of various elements lay typically 10% from the measured ones, and within 25% four times in five, though small ones can be far off."}, "notes": ["The gradients are for atoms at rest. Vzz is the tensor's principal value of largest size. A coupling is the size of eQVzz/h, for the isotope's tabulated quadrupole moment Q (Stone, IAEA, INDC(NDS)-0833, 2021). A site's number counts its element's sites in the structure's order."], "caution": "Some of these results are doubtful; see the notes after them.", "values": {"sites": {"Ca1": {"Vzz_1e21_V_per_m2": 2.35, "asymmetry": 0.22, "isotope": "43Ca", "quadrupole_coupling_size_MHz": 2.32, "highest_NQR_line_MHz": 0.494}, "Ca2": {"Vzz_1e21_V_per_m2": 2.45, "asymmetry": 0.02, "isotope": "43Ca", "quadrupole_coupling_size_MHz": 2.42, "highest_NQR_line_MHz": 0.519}, "Cu1": {"Vzz_1e21_V_per_m2": 4.12, "asymmetry": 0.24, "Vzz_axis": "along b", "isotope": "63Cu", "quadrupole_coupling_size_MHz": 21.9, "highest_NQR_line_MHz": 11.1}, "Cu2": {"Vzz_1e21_V_per_m2": -1.89, "asymmetry": 0.33, "Vzz_axis": "along a", "isotope": "63Cu", "quadrupole_coupling_size_MHz": 10.1, "highest_NQR_line_MHz": 5.13}, "Cu3": {"Vzz_1e21_V_per_m2": -1.0, "asymmetry": 0.41, "Vzz_axis": "along a", "isotope": "63Cu", "quadrupole_coupling_size_MHz": 5.32, "highest_NQR_line_MHz": 2.73}, "Zn1": {"Vzz_1e21_V_per_m2": 4.8, "asymmetry": 0.63, "isotope": "67Zn", "quadrupole_coupling_size_MHz": 14.2, "highest_NQR_line_MHz": 3.98}, "Zn2": {"Vzz_1e21_V_per_m2": 5.41, "asymmetry": 0.15, "isotope": "67Zn", "quadrupole_coupling_size_MHz": 16.0, "highest_NQR_line_MHz": 4.77}}}, "structure": {"cell": {"a": 4.074, "b": 5.217, "c": 8.95}, "sites": [["Ca", "1a", 0, 0, 0], ["Ca", "1g", 0, 0.5, 0.5], ["Cu", "1d", 0.5, 0, 0.5], ["Cu", "2q", 0, 0, 0.337], ["Cu", "2r", 0, 0.5, 0.1662], ["Zn", "1f", 0.5, 0.5, 0], ["Zn", "4v", 0.5, 0.249, 0.2549]], "relaxed_in": "r²SCAN", "starting_structure": "a calculated one from the Alexandria database"}, "ground_state": {"method": "r²SCAN", "program": "dft", "energy_above_hull_meV_per_atom": 0, "magnetic_order": "none"}, "notes_on_the_results": {"notes": ["At Cu3, a coarser mesh of k-points changes the gradient by 8%.", "By Löwdin's projections, Cu1's d orbitals hold 9.80 electrons, and dxy + dx²−y² − (dxz + dyz)/2 − dz² is −0.02, with z along the axis of Vzz; Cu2's d orbitals hold 9.79 electrons, and dxy + dx²−y² − (dxz + dyz)/2 − dz² is +0.02, with z along the axis of Vzz; Cu3's d orbitals hold 9.80 electrons, and dxy + dx²−y² − (dxz + dyz)/2 − dz² is +0.02, with z along the axis of Vzz. These counts move charge from anions to cations, so they compare only between sites with like neighbours, and to about 0.03 electron. A positive imbalance makes Vzz more positive, but uneven p orbitals, which aren't counted, often outweigh it.", "At Ca1, Ca2, Zn1 and Zn2, a coarser mesh of k-points may change the gradient by up to a quarter, or by 0.04 × 10²¹ V/m² where it is small."]}, "run_times": {"this_property": ["r²SCAN single point with electric field gradients (12 atoms, 990 k-points): 32 s on 16 vCPUs (AMD EPYC).", "r²SCAN single point with electric field gradients (12 atoms, 448 k-points): 37 s on 4 vCPUs (AMD EPYC).", "r²SCAN single point (12 atoms, 448 k-points): 60 s on 4 vCPUs (AMD EPYC).", "Together these used 15 vCPU-minutes."]}}